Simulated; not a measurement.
{"material": "amorphous SiO₂/largely crystalline HfO₂ with an oxide layer of 50% La and 50% Sr", "family": "dipole layers between amorphous silica and largely crystalline hafnia", "design": {"dopant": "La", "codopant": "Sr", "share": 50}, "added_cations_1e14_per_cm2": {"La": 3.63, "Sr": 3.63}, "method": "Learned potentials made this structure. NEP89 quenched the two films, and PET-MAD relaxed them, and then, with every mass set to 25 u, melted the middle of the stack at 5000 K, held it at 3200 K for 4.5 ps, cooled it to 1400 K in 9 ps and then to 100 K, and relaxed it. r²SCAN at 500 eV (PAW, Γ point, dipole correction) then relaxed it for up to 12 steps, towards 0.12 eV/Å. Atoms tagged 0 stayed where the potentials put them, and those tagged 2 moved as one body. The undoped stacks' and crystalline oxides' values were calculated beforehand in the DFT code, with the same PAW files. A threshold shift is the vacuum step of a blank, which is the same stack with a layer of HfO₂, less this stack's.", "check_against_measurements": "This method missed its check: for six elements, differences between mean shifts were 0.32 V off, where 0.25 was allowed and predicting no change gives 0.44. That supports a large change's direction, and not its size. The other quantities are unchecked. Measured with Sr alone, in other stacks: the most negative of five caps of unknown dose (Kirsch et al., Applied Physics Letters, 2008), whose shifts were 0.25 to 0.6 V in size (Sivasubramani et al., VLSI Symposium 2007).", "limits": "There is no silicon channel, gate metal or fixed charge, and the layer was put at the interface by hand. The potentials have no explicit long-range electrostatics. PET-MAD's energies favour large dipoles more than r²SCAN's do, so it probably exaggerates differences between layers. The slab's free faces can set its gap. The melt's height is fixed by an assumed volume for each oxide, which the added thickness mostly repeats.", "note": "This is one small glass. Its step scatters from glass to glass by 0.6 to 1.2 V, depending on the layer, so only the mean of many is a prediction. A state's shares are as the DFT code divides it among the atoms, and another division would give other shares.", "zero_of_the_shifts": "The blank only adds HfO₂ to HfO₂, which should shift nothing, yet its vacuum step lies 0.26 ± 0.05 V from that of the stack with no layer, for an unknown cause. So the zero of these shifts is unsure by about that much, and those from the blank were mostly more negative than the measured ones.", "threshold_shift_of_all_cells_V": {"mean": -0.976, "standard_error": 0.083, "cells": 127, "mean_from_the_stack_with_no_layer": -0.716}, "r2SCAN": {"vacuum_step_hafnia_less_silica_eV": -1.603, "slab_gap_eV": 3.728, "highest_filled_state_shares": {"O": 0.94, "Si": 0.0, "Hf": 0.06, "La": 0.0, "Sr": 0.0}, "lowest_empty_state_shares": {"O": 0.49, "Si": 0.0, "Hf": 0.42, "La": 0.08, "Sr": 0.01}, "threshold_shift_V": 0.313, "largest_force_left_eV_per_angstrom": 0.109, "dopants": {"La": {"effective_coordination_number": 5.13, "oxygen_bond_angstrom": 2.4, "share_of_its_oxygens_on_Si": 0.55, "share_of_its_oxygens_on_Hf": 0.55}, "Sr": {"effective_coordination_number": 6.21, "oxygen_bond_angstrom": 2.574, "share_of_its_oxygens_on_Si": 0.5, "share_of_its_oxygens_on_Hf": 0.58}}, "Si_O_Si_bridges": 40, "oxygens_on_one_Si": 16, "O_O_bonds": 0}, "structure_from_the_learned_potentials": {"cell_angstrom": [10.5, 10.5, 30.0], "elements": "O Si O Si O O O Si Si Si Si O O O O O O O Si O O O O O O O O Si Si O O O Si Si Si Si O O O O O Si O Si Si O O Si O O O Si Si Si O O Si O O O O O O O O O O Si Si O O Si O O O Hf Hf O O O O Hf Hf O O Hf O O O Hf Hf O Hf O O O O O O Hf Hf Hf O Hf Hf O O O O O O O O O Hf Hf Hf O O O O Hf Hf O O O Hf O O Hf O Hf Hf O Hf O O O O Hf O O O O La Sr O O O O O O O Sr O La Sr Sr O La La O", "tags": "000111001000100001110011001000101100001100001110000111111100111110111110122111221122221221111121112222111211111111122221222222111121212122122222111111111111111111", "positions_angstrom": [[5.39, 8.342, 6.11], [2.246, 3.444, 6.194], [2.34, 6.485, 8.178], [3.597, 8.783, 11.219], [7.94, 4.232, 14.3], [9.218, 1.199, 12.787], [1.194, 2.421, 5.477], [0.856, 8.887, 6.693], [8.948, 4.081, 9.739], [4.861, 2.137, 6.809], [2.404, 6.354, 6.549], [0.125, 1.775, 7.802], [9.582, 9.816, 10.752], [1.341, 10.381, 6.255], [5.27, 7.155, 8.426], [6.27, 3.005, 6.821], [5.158, 4.375, 8.669], [1.509, 1.709, 10.005], [2.168, 0.956, 11.286], [8.474, 2.672, 10.38], [3.773, 2.955, 5.902], [7.704, 4.504, 8.705], [9.517, 9.33, 13.362], [5.266, 4.101, 13.836], [3.962, 6.274, 6.181], [1.108, 8.76, 8.29], [2.549, 7.892, 10.385], [6.443, 4.4, 7.674], [5.823, 9.786, 6.724], [7.312, 9.922, 6.135], [7.277, 0.39, 10.684], [1.628, 7.661, 5.954], [6.656, 3.318, 13.906], [7.169, 1.992, 11.036], [0.986, 2.712, 8.782], [5.941, 8.342, 9.282], [6.418, 5.698, 6.682], [5.719, 9.681, 8.353], [2.732, 1.872, 12.493], [3.308, 10.355, 10.904], [4.353, 1.982, 8.36], [0.433, 1.247, 6.298], [5.031, 0.62, 6.251], [8.786, 10.09, 6.688], [9.97, 10.453, 12.209], [5.105, 8.46, 10.683], [3.96, 2.171, 15.925], [1.553, 7.498, 9.192], [9.752, 8.802, 6.425], [9.444, 0.815, 5.836], [1.853, 4.984, 5.859], [9.887, 7.768, 13.647], [10.476, 5.953, 11.186], [5.293, 1.298, 15.808], [3.412, 8.375, 12.794], [1.176, 5.119, 11.801], [1.482, 4.572, 15.646], [5.828, 2.557, 10.4], [0.121, 3.906, 9.429], [8.699, 10.322, 8.303], [7.513, 8.428, 9.693], [9.047, 5.212, 10.878], [6.553, 2.158, 15.151], [0.279, 6.764, 9.806], [3.422, 3.604, 10.415], [2.088, 3.343, 7.793], [10.081, 7.102, 12.246], [8.275, 9.885, 9.808], [4.604, 3.117, 9.503], [1.09, 0.046, 12.176], [6.893, 2.281, 12.634], [5.295, 6.881, 6.824], [8.142, 2.225, 18.341], [7.757, 0.555, 24.519], [7.429, 9.305, 22.706], [4.982, 5.787, 20.393], [7.6, 0.359, 18.062], [1.023, 7.558, 20.89], [10.198, 0.56, 24.468], [4.901, 9.311, 22.51], [3.954, 0.327, 19.69], [2.81, 7.555, 14.523], [1.067, 4.055, 22.995], [2.506, 4.054, 24.521], [4.948, 7.559, 24.468], [8.903, 5.805, 24.095], [9.18, 9.964, 18.874], [7.757, 4.055, 24.523], [2.18, 2.305, 22.707], [7.12, 3.877, 18.692], [7.542, 7.242, 19.008], [2.352, 4.711, 17.03], [10.023, 5.835, 20.458], [5.944, 4.052, 20.792], [2.507, 0.554, 24.521], [10.391, 5.005, 15.887], [6.534, 9.074, 18.764], [0.899, 0.36, 20.846], [7.429, 2.306, 22.708], [3.652, 5.804, 24.096], [3.653, 9.303, 24.094], [6.317, 4.056, 22.996], [5.006, 10.489, 14.873], [8.535, 5.62, 15.703], [10.324, 9.334, 20.361], [2.179, 9.305, 22.706], [0.555, 2.835, 18.089], [8.381, 7.14, 17.233], [7.299, 4.533, 16.851], [2.314, 5.562, 14.621], [8.967, 7.66, 20.351], [5.968, 5.928, 18.656], [5.382, 2.949, 18.572], [2.941, 2.808, 19.799], [4.714, 2.148, 20.268], [1.066, 0.555, 22.995], [8.903, 2.305, 24.096], [10.198, 4.06, 24.465], [10.152, 2.312, 22.511], [6.063, 7.49, 20.84], [7.758, 7.555, 24.52], [1.067, 7.555, 22.993], [8.902, 9.305, 24.095], [2.507, 7.553, 24.519], [10.151, 9.314, 22.509], [10.151, 5.814, 22.509], [5.176, 9.423, 20.341], [8.339, 5.259, 19.608], [6.221, 0.606, 20.802], [2.121, 7.347, 19.254], [2.179, 5.804, 22.706], [1.675, 4.096, 18.956], [6.317, 7.555, 22.995], [3.952, 8.163, 19.139], [6.316, 0.554, 22.994], [8.328, 10.469, 16.296], [7.43, 5.804, 22.709], [10.198, 7.56, 24.465], [3.159, 5.629, 19.728], [3.652, 2.304, 24.097], [4.902, 2.311, 22.512], [4.947, 4.059, 24.467], [4.948, 0.556, 24.467], [4.901, 5.814, 22.511], [3.051, 4.152, 12.523], [7.362, 0.012, 13.844], [0.725, 0.47, 16.204], [0.654, 6.022, 18.762], [1.432, 3.112, 14.958], [1.07, 8.943, 18.657], [4.514, 7.057, 15.465], [2.713, 8.989, 15.916], [8.631, 7.232, 14.508], [1.818, 0.876, 18.631], [0.743, 4.29, 20.802], [10.251, 9.031, 16.614], [9.708, 2.355, 16.137], [4.7, 4.633, 16.254], [0.696, 7.819, 14.604], [2.373, 0.892, 14.681], [4.83, 8.8, 16.815], [5.736, 0.594, 17.206]]}, "structure_after_r2SCAN": {"cell_angstrom": [10.5, 10.5, 30.0], "elements": "O Si O Si O O O Si Si Si Si O O O O O O O Si O O O O O O O O Si Si O O O Si Si Si Si O O O O O Si O Si Si O O Si O O O Si Si Si O O Si O O O O O O O O O O Si Si O O Si O O O Hf Hf O O O O Hf Hf O O Hf O O O Hf Hf O Hf O O O O O O Hf Hf Hf O Hf Hf O O O O O O O O O Hf Hf Hf O O O O Hf Hf O O O Hf O O Hf O Hf Hf O Hf O O O O Hf O O O O La Sr O O O O O O O Sr O La Sr Sr O La La O", "tags": "000111001000100001110011001000101100001100001110000111111100111110111110122111221122221221111121112222111211111111122221222222111121212122122222111111111111111111", "positions_angstrom": [[5.39, 8.342, 6.11], [2.246, 3.444, 6.194], [2.34, 6.485, 8.178], [3.597, 8.802, 11.174], [7.871, 4.331, 14.186], [9.295, 1.296, 12.78], [1.194, 2.421, 5.477], [0.856, 8.887, 6.693], [8.951, 4.071, 9.72], [4.861, 2.137, 6.809], [2.404, 6.354, 6.549], [0.125, 1.775, 7.802], [9.587, 9.878, 10.745], [1.341, 10.381, 6.255], [5.27, 7.155, 8.426], [6.27, 3.005, 6.821], [5.158, 4.375, 8.669], [1.501, 1.71, 9.991], [2.203, 0.953, 11.234], [8.475, 2.65, 10.328], [3.773, 2.955, 5.902], [7.704, 4.504, 8.705], [9.542, 9.418, 13.343], [5.199, 4.122, 13.738], [3.962, 6.274, 6.181], [1.108, 8.76, 8.29], [2.535, 7.881, 10.394], [6.443, 4.4, 7.674], [5.823, 9.786, 6.724], [7.312, 9.922, 6.135], [7.269, 0.396, 10.695], [1.628, 7.661, 5.954], [6.608, 3.378, 13.826], [7.16, 2.009, 10.995], [0.986, 2.712, 8.782], [5.941, 8.342, 9.282], [6.418, 5.698, 6.682], [5.719, 9.681, 8.353], [2.81, 1.847, 12.429], [3.316, 10.356, 10.793], [4.353, 1.982, 8.36], [0.433, 1.247, 6.298], [5.031, 0.62, 6.251], [8.786, 10.09, 6.688], [10.002, 10.53, 12.186], [5.102, 8.45, 10.676], [3.907, 2.179, 15.847], [1.553, 7.498, 9.192], [9.752, 8.802, 6.425], [9.444, 0.815, 5.836], [1.853, 4.984, 5.859], [9.859, 7.834, 13.558], [10.403, 6.006, 11.153], [5.265, 1.344, 15.727], [3.417, 8.467, 12.758], [1.105, 5.229, 11.822], [1.456, 4.62, 15.507], [5.812, 2.558, 10.38], [0.121, 3.906, 9.429], [8.699, 10.322, 8.303], [7.512, 8.442, 9.708], [9.014, 5.2, 10.858], [6.51, 2.242, 15.09], [0.25, 6.774, 9.762], [3.388, 3.61, 10.378], [2.088, 3.343, 7.793], [9.92, 7.196, 12.133], [8.275, 9.9, 9.808], [4.588, 3.123, 9.493], [1.126, 0.06, 12.138], [6.915, 2.322, 12.592], [5.295, 6.881, 6.824], [8.137, 2.297, 18.214], [7.718, 0.632, 24.331], [7.39, 9.382, 22.518], [4.919, 5.862, 20.206], [7.555, 0.446, 17.953], [1.029, 7.626, 20.693], [10.159, 0.637, 24.28], [4.861, 9.388, 22.321], [3.896, 0.401, 19.582], [2.798, 7.597, 14.435], [1.027, 4.132, 22.806], [2.467, 4.131, 24.333], [4.908, 7.636, 24.28], [8.864, 5.882, 23.906], [9.141, 10.039, 18.713], [7.718, 4.132, 24.335], [2.14, 2.382, 22.519], [7.113, 3.933, 18.571], [7.498, 7.302, 18.884], [2.314, 4.783, 16.892], [9.996, 5.92, 20.279], [5.899, 4.134, 20.611], [2.468, 0.631, 24.332], [10.362, 5.041, 15.728], [6.511, 9.134, 18.621], [0.869, 0.433, 20.658], [7.39, 2.383, 22.519], [3.612, 5.881, 23.908], [3.613, 9.38, 23.906], [6.277, 4.133, 22.808], [5.031, 10.534, 14.78], [8.515, 5.683, 15.589], [10.309, 9.406, 20.171], [2.14, 9.382, 22.518], [0.535, 2.876, 17.879], [8.339, 7.191, 17.114], [7.306, 4.59, 16.743], [2.296, 5.617, 14.504], [8.947, 7.742, 20.192], [5.926, 5.997, 18.491], [5.365, 3.027, 18.399], [2.916, 2.882, 19.602], [4.678, 2.223, 20.088], [1.026, 0.632, 22.807], [8.864, 2.382, 23.908], [10.159, 4.137, 24.277], [10.113, 2.389, 22.322], [6.024, 7.553, 20.671], [7.718, 7.632, 24.332], [1.028, 7.632, 22.804], [8.863, 9.382, 23.907], [2.468, 7.63, 24.331], [10.112, 9.391, 22.321], [10.111, 5.891, 22.321], [5.138, 9.5, 20.173], [8.291, 5.337, 19.496], [6.204, 0.684, 20.603], [2.068, 7.404, 19.025], [2.14, 5.88, 22.518], [1.613, 4.137, 18.791], [6.277, 7.632, 22.807], [3.906, 8.234, 18.999], [6.277, 0.631, 22.806], [8.234, 10.538, 16.167], [7.39, 5.881, 22.52], [10.159, 7.637, 24.277], [3.1, 5.694, 19.548], [3.613, 2.381, 23.908], [4.862, 2.388, 22.324], [4.908, 4.136, 24.279], [4.908, 0.634, 24.279], [4.861, 5.891, 22.323], [2.964, 4.159, 12.491], [7.342, 0.068, 13.729], [0.659, 0.514, 16.044], [0.593, 6.082, 18.571], [1.448, 3.174, 14.789], [1.012, 9.005, 18.464], [4.489, 7.058, 15.377], [2.722, 9.029, 15.811], [8.609, 7.342, 14.454], [1.81, 0.921, 18.423], [0.684, 4.352, 20.622], [10.136, 9.098, 16.457], [9.658, 2.396, 15.928], [4.677, 4.644, 16.181], [0.69, 7.831, 14.478], [2.356, 0.893, 14.582], [4.858, 8.823, 16.677], [5.678, 0.654, 17.139]]}, "run_times": ["melt and quench of 2 cells with the learned potential PET-MAD, 64 runs (162 atoms): 2,197 to 5,242 s each on 4 vCPUs (AMD EPYC, Intel Xeon).", "r²SCAN relaxation, 128 runs (162 atoms): 117 to 1,333 s each on 16 vCPUs (AMD EPYC, Intel Xeon).", "HSE06 single point, 4 runs (162 atoms): 443 to 691 s each on 16 vCPUs (AMD EPYC)."]}